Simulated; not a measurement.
{"formula": "RbBiGeS4", "space_group": "P2_1/c", "property": "relaxed structure and ground state", "method": {"name": "PBE", "program": "VASP 6.6.1", "in_general": "The crystal is relaxed with density functional theory in VASP, a plane-wave PAW code, using PBE, a GGA functional, with spin. DFT starts from a learned potential's guess (PET-MAD or PET-OMat) where that lies near the starting structure, and from the starting structure too where the guess goes far. A few collinear magnetic orders are tried wherever a moment survives, and the relaxation keeps the starting symmetry unless such an order lowers it. All this is at 0 K, for perfectly ordered crystals, without zero-point energy, spin–orbit coupling, a Hubbard U or long-range dispersion forces. VASP gives the energies, forces and stresses, and our own optimiser moves the atoms and the cell, with the stress corrected for the finite cutoff.", "caveats": ["Spin–orbit coupling, which is left out, may narrow this gap. In our tests on 266 insulators with bismuth, pooled over methods from PBE and r²SCAN to hybrids and G₀W₀, it took 0.45 eV off the gap in the median, and up to 1.7."]}, "values": {"volume_Å3_per_atom": 29.22, "density_g_per_cm3": 4.02, "formation_energy_eV_per_atom": -0.643, "band_gap_eV": 1.96, "least_direct_gap_eV": 2.04, "magnetic_order": "none"}, "structure": {"cell": {"a": 6.736, "b": 6.963, "c": 18.303, "beta": 107.61}, "sites": [["Rb", "4e", 0.2187, 0.2447, 0.466], ["Bi", "4e", 0.263, 0.1899, 0.2222], ["Ge", "4e", 0.2889, 0.7312, 0.8393], ["S", "4e", 0.0782, 0.7397, 0.4117], ["S", "4e", 0.0878, 0.6683, 0.7182], ["S", "4e", 0.4906, 0.5134, 0.1356], ["S", "4e", 0.5075, 0.0088, 0.1487]], "relaxed_in": "PBE", "starting_structure": "a measured one from the Crystallography Open Database", "before_relaxation": {"space_group": "P2_1/c", "cell": {"a": 6.586, "b": 6.856, "c": 17.981, "beta": 109.07}, "sites": [["Rb", "4e", 0.2097, 0.2431, 0.4646], ["Bi", "4e", 0.2653, 0.1829, 0.2193], ["Ge", "4e", 0.2988, 0.7263, 0.8437], ["S", "4e", 0.087, 0.7398, 0.4152], ["S", "4e", 0.0954, 0.6712, 0.719], ["S", "4e", 0.4796, 0.521, 0.1309], ["S", "4e", 0.4964, 0.0103, 0.1426]]}}, "measured": ["Measured at 153 K: a = 6.586 Å, b = 6.856 Å, c = 17.981 Å and β = 109.07° (Yao et al., Inorganic Chemistry, 2002; COD 4319064). The relaxed volume is 6.6% larger. In the measured cell, the relaxed fractional coordinates put every atom within 0.12 Å of its measured place."], "notes_on_the_results": {"notes": ["Relaxed RbBiGeS₄: space group P2_1/c, 28 atoms in the primitive cell, 29.22 Å³ per atom, 4.02 g/cm³", "Neighbours: Rb has 8 S at 3.43 to 3.74 Å. Bi has 7 S at 2.73 to 3.38 Å. Ge has 4 S at 2.21 to 2.26 Å [GeS₄ tetrahedron, angles 103 to 117°]. S1 has 1 Ge at 2.22 Å, 1 Bi at 2.83 Å (Ge–S–Bi 90°) and 3 Rb (1 at 3.43, 1 at 3.63 and 1 at 3.70 Å). S2 has 1 Ge at 2.26 Å, 2 Bi at 2.75 and 3.05 Å and 1 Rb at 3.43 Å. S3 and S4 have 1 Ge at 2.21 to 2.24 Å, 2 Bi (1 at 2.73 to 2.90 and 1 at 3.27 to 3.38 Å) and 2 Rb at 3.48 to 3.74 Å. The shortest Bi–Ge distance is 3.57 Å.", "Formation energy: −0.643 eV per atom, from bcc Rb (space group Im-3m), rhombohedral Bi (space group R-3m), Ge (space group Fd-3m) and orthorhombic S₈ (space group Fddd).", "Magnetism: no moments survive from a start with parallel spins.", "Band gap (PBE): 1.96 eV, indirect, from a point near k = (0.26, 0.17, −0.5) to the zone-boundary point k = (0.5, 0, 0). At their nearest, the two edges' k-points lie 0.29 Å⁻¹ apart. The least direct gap is 2.04 eV, at the zone-boundary point k = (0.5, 0, 0). Spin–orbit coupling, which is left out, may narrow this gap. In our tests on 266 insulators with bismuth, pooled over methods from PBE and r²SCAN to hybrids and G₀W₀, it took 0.45 eV off the gap in the median, and up to 1.7. Here k is in the reciprocal axes of the conventional cell."]}, "run_times": {"this_calculation": ["VASP, PBE single point, 2 runs (28 atoms): 2.4 min (9 k-points, spin-polarised, light settings) and 4.3 min (32 k-points) on 32 vCPUs (AMD EPYC).", "The learned potential PET-OMat, finite-difference Hessian to precondition DFT's relaxation (28 atoms): 13 s on 4 vCPUs (AMD EPYC).", "VASP, PBE relaxation (28 atoms, 9 k-points, 6 steps): 4.4 min on 32 vCPUs (AMD EPYC).", "VASP, PBE single point with band energies (28 atoms, 12 k-points, bands at 104 k-points): 23 min on 32 vCPUs (AMD EPYC).", "Together these used 18 vCPU-hours."]}}